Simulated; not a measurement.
{"formula": "C13H15IO4", "space_group": "P1", "property": "spin–orbit splittings at the band edges", "method": {"name": "r²SCAN with spin–orbit coupling", "program": "dft", "known_error": "In our tests on 11 semiconductors with no atom heavier than tellurium, r²SCAN's split-off energies were typically 5% under the measured ones (in Carrier and Wei, arXiv:cond-mat/0403409), while its gaps are usually too narrow, and its spin splittings have had only one test against measurement (Sakano et al., arXiv:1205.3005)."}, "notes": ["The bands, and so the gap, were made self-consistent with spin–orbit coupling, with no atom moved.", "Coordinates of k are in the reciprocal axes of the conventional cell.", "The remaining notes are on the crystal's structure and ground state.", "In a crystal of molecules, the gap in r²SCAN+rVV10 was typically 35 to 45% narrower than by G₀W₀ in our tests."], "values": {"r²SCAN_gap_without_the_coupling_eV": 3.85, "r²SCAN_gap_with_the_coupling_eV": 3.84, "valence_top_at": "near k = (0.5, −0.46, 0.29)", "conduction_bottom_at": "zone-boundary point k = (0, 0.5, −0.5)", "valence_spin_splitting_meV": 9, "valence_spin_splitting_coefficient_α_eV_Å": 0.06, "conduction_spin_splitting_meV": 0, "conduction_spin_splitting_coefficient_α_eV_Å": 0.08}, "structure": {"cell": {"a": 6.036, "b": 7.458, "c": 13.874, "alpha": 91.68, "beta": 92.7, "gamma": 91.1}, "sites": [["C", "1a", 0, 0, 0], ["C", "1a", -0.0093, 0.1224, 0.4679], ["C", "1a", 0.0565, 0.2425, 0.3865], ["C", "1a", 0.0777, 0.415, 0.5191], ["C", "1a", 0.1404, 0.7848, 0.2392], ["C", "1a", 0.1591, 0.8501, 0.147], ["C", "1a", 0.2344, 0.4733, 0.0081], ["C", "1a", 0.2755, 0.4072, 0.0997], ["C", "1a", 0.3032, 0.2469, 0.369], ["C", "1a", 0.3308, 0.4349, 0.526], ["C", "1a", 0.4025, 0.5598, 0.961], ["C", "1a", 0.3982, 0.2378, 0.7906], ["C", "1a", 0.4433, 0.2953, 0.4625], ["C", "1a", 0.4605, 0.9466, 0.7383], ["C", "1a", 0.485, 0.4289, 0.1459], ["C", "1a", 0.4905, 0.1196, 0.8704], ["C", "1a", 0.5282, 0.3649, 0.2468], ["C", "1a", 0.6127, 0.579, 0.0061], ["C", "1a", 0.6536, 0.5144, 0.0982], ["C", "1a", 0.7096, 0.936, 0.723], ["C", "1a", 0.7421, 0.1187, 0.882], ["C", "1a", 0.7678, 0.8919, 0.2419], ["C", "1a", 0.7867, 0.9583, 0.15], ["C", "1a", 0.8486, 0.0747, 0.7855], ["C", "1a", 0.9441, 0.8043, 0.2868], ["C", "1a", 0.9818, 0.9361, 0.1013], ["H", "1a", 0.0147, 0.0222, 0.8007], ["H", "1a", -0.0041, 0.5173, 0.5617], ["H", "1a", 0.0629, 0.1393, 0.0013], ["H", "1a", 0.0689, 0.4612, 0.974], ["H", "1a", 0.0967, 0.0071, 0.4768], ["H", "1a", 0.1177, 0.9171, 0.9614], ["H", "1a", 0.1437, 0.3437, 0.1377], ["H", "1a", 0.2753, 0.7119, 0.2727], ["H", "1a", 0.2309, 0.2819, 0.8042], ["H", "1a", 0.3097, 0.8278, 0.1089], ["H", "1a", 0.3529, 0.1129, 0.3439], ["H", "1a", 0.3697, 0.6164, 0.8908], ["H", "1a", 0.3935, 0.4274, 0.6008], ["H", "1a", 0.3645, 0.8406, 0.6987], ["H", "1a", 0.4205, 0.1461, 0.9402], ["H", "1a", 0.4407, 0.1501, 0.5806], ["H", "1a", 0.5059, 0.3521, 0.7773], ["H", "1a", 0.5857, 0.2259, 0.2447], ["H", "1a", 0.6053, 0.3482, 0.4431], ["H", "1a", 0.6596, 0.4484, 0.2841], ["H", "1a", 0.6127, 0.9048, 0.2779], ["H", "1a", 0.6476, 0.0222, 0.1137], ["H", "1a", 0.7417, 0.6511, 0.9708], ["H", "1a", 0.74, 0.9515, 0.6468], ["H", "1a", 0.8156, 0.5367, 0.1345], ["H", "1a", 0.8038, 0.2527, 0.907], ["H", "1a", 0.9229, 0.2189, 0.6734], ["H", "1a", 0.8165, 0.0805, 0.4604], ["H", "1a", 0.9281, 0.7474, 0.3572], ["H", "1a", 0.9617, 0.2153, 0.3187], ["O", "1a", -0.0044, 0.4166, 0.4233], ["O", "1a", 0.0199, 0.2407, 0.5525], ["O", "1a", 0.3283, 0.3731, 0.2964], ["O", "1a", 0.3852, 0.1174, 0.7066], ["O", "1a", 0.4149, 0.9438, 0.8359], ["O", "1a", 0.4752, 0.1335, 0.513], ["O", "1a", 0.7866, 0.9901, 0.9524], ["O", "1a", 0.8621, 0.2391, 0.7367], ["I", "1a", 0.4228, 0.7073, 0.4903], ["I", "1a", 0.8159, 0.6637, 0.7489]], "relaxed_in": "r²SCAN+rVV10", "starting_structure": "a measured one from the Crystallography Open Database"}, "ground_state": {"method": "r²SCAN+rVV10", "program": "dft", "energy_above_hull_meV_per_atom": 235, "magnetic_order": "none"}, "notes_on_the_results": {"notes": ["Without the coupling, neither edge is a threefold level that lies clear of the other bands, so no split-off energy is given.", "Spins at the valence edge: the band's two branches lie 9.0 meV apart. The edge lies 0.100 Å⁻¹ from the zone-boundary point k = (−0.5, 0.5, 0.5), where time reversal makes them meet, and 2.7 meV higher than the band there. Near that point they part by 2αk, with a linear coefficient α of 0.06 eV Å roughly along [1 2 −1] and next to nothing across it. The spins keep mostly to one axis, roughly along [1 2 −1]. Their component along it makes up 97% of their squared length, with each direction of k weighted by its splitting squared. Rashba's pattern makes up 1% of the spins' squared length, with the same weights.", "Spins at the conduction edge: the band's two branches lie within 1 meV of each other. Near the zone-boundary point k = (0, 0.5, −0.5) they part by 2αk, with a linear coefficient α of 0.08 eV Å roughly along [1 3 0] and next to nothing across it. The spins keep mostly to one axis, roughly along [0 3 −2]. Their component along it makes up 100% of their squared length, with each direction of k weighted by its splitting squared. Rashba's pattern makes up 38% of the spins' squared length, with the same weights."]}, "run_times": {"this_property": ["r²SCAN single point, 2 runs (66 atoms): 16 s (18 k-points) and 53 s (60 k-points) on 16 vCPUs (Intel Xeon).", "r²SCAN single point with band energies, 4 runs (66 atoms, 18 k-points): from 22 s (bands at 30 k-points) to 54 s (bands at 62 k-points) on 16 vCPUs, summing to 2.1 min.", "r²SCAN+SOC single point with band energies (66 atoms, 18 k-points, with a search for the band edges over many further k-points): 11 min on 16 vCPUs (Intel Xeon).", "Together these used 3.8 vCPU-hours."]}}